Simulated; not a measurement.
{"formula": "Mg2VF6", "space_group": "P4_2/mnm", "property": "refractive index and optical absorption", "method": {"name": "r²SCAN+U by independent particles, moved to HSE06's gap, without excitons, local fields, phonons or spin–orbit coupling", "program": "dft", "known_error": "We have no test on magnets, and in our tests on 54 other crystals with direct gaps over 1.2 eV, it missed the refractive index measured below the gap by 3% on average."}, "notes": ["In a magnet one shift for all transitions is crude, and those within an ion's own shell, which colour many such crystals, are missing.", "The onsets share the error of HSE06's gap. In our tests on 44 magnetic insulators of 3d metals, HSE06 missed the measured gap, mostly an edge of absorption, by 0.7 eV on average, and was usually too wide.", "The remaining notes are on the crystal's structure and ground state.", "In our tests on five chlorides and bromides, the gap in r²SCAN with a U was up to 1.5 eV too narrow. We have tested no fluoride, whose gap may be several eV too narrow.", "r²SCAN+U can choose the wrong magnetic order, or give one to a crystal that really has none."], "caution": "The crystal's structure or ground state is in some doubt; see the notes after the results.", "values": {"refractive_index_at_long_wavelengths": 1.44, "electronic_permittivity": 2.07, "refractive_index_at_589_nm": 1.45, "refractive_index_at_589_nm_by_polarisation": {"across c": 1.44, "along c": 1.45}, "birefringence_at_long_wavelengths": 0.014, "birefringence_at_589_nm": 0.014, "abbe_number": 98, "onset_of_direct_absorption_at_1_per_μm_eV": 7.69, "onset_above_band_gap_eV": 3.8, "onset_of_direct_absorption_at_10_per_μm_eV": 9.62, "direct_absorption_at_589_nm_per_μm": 0, "efficiency_of_an_ideal_solar_cell_0.5_μm_thick_by_direct_absorption_percent": 0.0}, "structure": {"cell": {"a": 4.692, "c": 9.321}, "sites": [["Mg", "4e", 0, 0, 0.3332], ["V", "2a", 0, 0, 0], ["F", "4f", 0.3116, 0.3116, 0], ["F", "8j", 0.2996, 0.2996, 0.3265]], "relaxed_in": "r²SCAN+U (U = 1 eV on V)", "starting_structure": "a calculated one from the Alexandria database"}, "ground_state": {"method": "r²SCAN+U", "program": "dft", "energy_above_hull_meV_per_atom": 4, "magnetic_order": "ferromagnetic", "kind_of_order_is_decided_in_this_method": false}, "notes_on_the_results": {"notes": ["Every transition is moved up by 1.02 eV, which makes the least direct gap 3.89 eV, as in HSE06. That is also its band gap.", "The transition across r²SCAN+U's least direct gap, at Γ, is forbidden or nearly so: its Kane energy 2|p|²/m is under 0.01 eV. No transition at that point up to 3.0 eV higher has a mean Kane energy of 1 eV.", "Direct absorption that is under 1 per μm, but can still matter in a thick piece, begins at the least direct gap of 3.89 eV.", "Some polarisation reaches 1 per μm at 7.49 eV, and at 8.48 eV all of them do, a spread of 0.99 eV. By axis, it is first reached at 7.49 eV across c and 8.48 eV along c.", "Up to 11 eV, the mean ε₂, smoothed, has a peak of 1.3 at 10.6 eV.", "The remaining notes are on the crystal's structure and ground state.", "The magnetic order is undecided, since the lowest states are too close to rank with confidence.", "The gap depends on the order: in r²SCAN+U and on the same k-points, another state, with opposed spins and no net moment, has a gap that is 0.16 eV wider."]}, "run_times": {"this_property": ["HSE06 single point with band energies (18 atoms, 75 k-points, bands at 5 k-points, spin-polarised): 54 s on 16 vCPUs (AMD EPYC).", "r²SCAN+U single point with independent-particle optics, 2 runs (18 atoms, 192 k-points, spin-polarised): 34 s (1 k-point for the optics, 37 empty bands) and 9.6 min (58 empty bands) on 4 vCPUs (AMD EPYC).", "Together these used 55 vCPU-minutes."]}}